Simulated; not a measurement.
{"formula": "Ca4Si2O7F2", "space_group": "P2_1/c", "property": "point defect", "of": {"defect": "F on O's site", "site": ["O", "4e", 0.3024, 0.5447, 0.8374]}, "method": {"name": "r²SCAN supercell at one k-point, searched from several starting structures in PBEsol, corrected for its size, and set against HSE06's band edges", "program": "VASP 6.6.1, with our DFT code for the band edges and the permittivity, and pydefect 0.10.1 for the correction"}, "notes": ["The remaining notes are on the crystal's structure and ground state.", "The gap in r²SCAN is typically 20 to 30% too narrow, by our tests."], "caution": "Some of these results are doubtful; see the notes after them.", "values": {"host_band_gap_eV": 6.45, "stable_charges": [1, -1], "transition_levels": [{"charges": "+1/-1", "above_valence_band_eV": 5.02, "below_conduction_band_eV": 1.43}], "formation_energy_with_fermi_level_at_valence_band_top_eV": {"+1": -3.12, "0": 2.51, "-1": 6.92}, "formation_energy_with_fermi_level_in_mid_gap_eV": 0.11, "growth_for_these_energies": {"favours_the_defect": "most", "chemical_potentials_from_elements_at_0_K_eV": {"F": -5.12, "O": -4.63}, "in_equilibrium_with": ["elemental Si", "solid CaF₂ from the Materials Project", "solid CaSiO₃ from the Materials Project"]}, "opposite_growth": {"chemical_potentials_from_elements_at_0_K_eV": {"F": -3.57, "O": -1.1}, "in_equilibrium_with": ["O₂ gas at 1000 K and 1 bar", "solid Ca₂SiO₄ from the Materials Project"], "adds_to_formation_energy_eV": 1.98}}, "structure": {"cell": {"a": 7.524, "b": 10.527, "c": 10.88, "beta": 109.5}, "sites": [["Ca", "4e", 0.0296, 0.0847, 0.3159], ["Ca", "4e", 0.1639, 0.6326, 0.586], ["Ca", "4e", 0.3298, 0.1351, 0.9239], ["Ca", "4e", 0.4703, 0.5964, 0.2007], ["Si", "4e", 0.227, 0.194, 0.6326], ["Si", "4e", 0.3477, 0.6918, 0.8778], ["O", "4e", 0.0887, 0.2358, 0.4904], ["O", "4e", 0.2184, 0.0467, 0.67], ["O", "4e", 0.2291, 0.2187, 0.2559], ["O", "4e", 0.2209, 0.7195, 0.2599], ["O", "4e", 0.3024, 0.5447, 0.8374], ["O", "4e", 0.3612, 0.7324, 0.0242], ["O", "4e", 0.4363, 0.2292, 0.6209], ["F", "4e", 0.0748, -0.0005, 0.8968], ["F", "4e", 0.4274, 0.505, 0.6003]], "relaxed_in": "r²SCAN", "starting_structure": "a measured one from the Crystallography Open Database"}, "ground_state": {"method": "r²SCAN", "program": "our DFT code", "energy_above_hull_meV_per_atom": 0, "magnetic_order": "none"}, "notes_on_the_results": {"notes": ["Charges from +1 to −1 were calculated, in a supercell of 120 atoms whose images lie 11.0 Å apart. There, at one mean-value k-point, away from Γ, VASP relaxed 13 defect structures with PBEsol, and then, with r²SCAN, the best at each charge that the defect held. A relaxation stops, often at its first step in the second functional, once it is predicted to gain under 4 meV more in the first or 8 meV in the second, and that gain is counted. One that runs out of steps may have up to 50 meV left. The size correction (after Kumagai and Oba) uses a static permittivity of 7.8 to 9.0 by axis. Of three sites it is on the one that is lowest at a charge of +1, by 0.14 and 1.09 eV in PBEsol. Its other charges were started only there, and on another site its levels may differ. Of the seven sites that O has, only three were calculated.", "Aligned by the mean electrostatic potential, HSE06's valence-band top lies 0.79 eV below r²SCAN's, and its conduction-band bottom 0.30 eV above r²SCAN's, whose gap is 5.36 eV with the supercell's settings. Unless it is said below, a deep level stays put while those edges move, so its depth changes by that edge's shift.", "The level (+1/−1) takes more than one electron at once (negative U), and there the charge 0 lies 0.61 eV higher.", "At a charge of +1, it has 1 Si at 1.68 Å and 2 Ca at 2.59 Å, where O had 1 Si at 1.61 Å and 2 Ca at 2.41 Å, and lies 0.4 Å off the site. At a charge of −1, it has 3 Ca at 2.25 Å, 2 F at 2.47 to 2.53 Å and 1 O at 2.66 Å, where O had 1 Si at 1.61 Å and 2 Ca at 2.41 Å (of which 1 Si is now 3.00 Å away), and lies 1.6 Å off the site, and 2 O atoms have moved 0.7 to 0.9 Å away from the defect's site.", "F₂ and O₂ are taken as no richer than at 1000 K and 1 bar, and all else is at 0 K. With the Fermi level less than 3.12 eV above the valence-band top its energy is below zero, so it would form until it had pushed the Fermi level back.", "Only the nearest neighbours are listed, so longer bonds may be left out. HSE06 often makes so wide a gap too narrow, by a few tenths of an eV or, in the widest, by over 2 eV, so levels may lie further from one edge or both than is given, and one just inside the true gap may be missed. The edges' error also passes into the formation energies of charged states, and of those with a shallow or localised carrier."], "on_the_method": {"known_error": "This sort of defect wasn't checked systematically, but donors' levels deeper than 0.1 eV were 0.4 eV from measured ones on average, and anion vacancies' 0.6 eV; formation energies were 0.5 eV off for Schottky and Frenkel pairs, nearly all in halides, and a like calculation of neutral oxygen vacancies was 0.8 eV off."}}, "run_times": {"this_property": ["Our DFT code, r²SCAN single point (60 atoms, 20 k-points): 13 s on 16 vCPUs (AMD EPYC).", "Our DFT code, HSE06 single point with band energies (60 atoms, 6 k-points, bands at 1 k-point): 3.2 min on 32 vCPUs (AMD EPYC).", "Our DFT code, r²SCAN single point with band energies (60 atoms, 24 k-points, bands at 4 k-points): 23 s on 16 vCPUs (AMD EPYC).", "Our DFT code, r²SCAN DFPT Γ-point phonons, permittivity and Born charges with their ground state (60 atoms, 20 k-points, further k-points of its own for the field's response): 6.3 min on 16 vCPUs (AMD EPYC).", "pydefect, finite-size charge corrections, 12 runs: 2 to 3 s each on 4 vCPUs, summing to 27 s.", "Its runs, timed or not, include those on the perfect crystal, and any on an element, but not those behind its hull of competing phases."]}}